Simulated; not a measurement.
{"formula": "Y2ZnAl3", "space_group": "P6_3/mmc", "property": "Bader charges", "method": {"name": "r²SCAN, with Bader's analysis of the density", "program": "our DFT code", "known_error": "In our tests on over 100 crystals, our DFT code's and VASP's mean charges of an element differed by 0.01 e in the median, and by about 0.3 e at most, in perchlorates, where our DFT code's match a calculation with all the electrons."}, "notes": ["A Bader charge is not an oxidation state: in a salt it's usually smaller, and in an alloy it also counts how the atoms share the space.", "Our own script averages the atoms' charges, and gives any maximum of the density on a bond between two like atoms of a non-metal or metalloid to those atoms.", "Electrons between the atoms, as in an electride, count as an atom's unless the density has a maximum there."], "structure": {"cell": {"a": 5.553, "c": 8.918}, "sites": [["Y", "4f", "1/3", "2/3", 0.0697], ["Zn", "2a", 0, 0, 0], ["Al", "6h", 0.8301, 0.6602, 0.25]], "relaxed_in": "r²SCAN", "starting_structure": "a calculated one from the Alexandria database"}, "values": {"mean_charges_e": {"Y": 1.38, "Zn": -1.05, "Al": -0.57}, "mean_basin_volumes_Å3": {"Y": 17.1, "Zn": 21.9, "Al": 21.0}}, "ground_state": {"method": "r²SCAN", "program": "our DFT code", "energy_above_hull_meV_per_atom": 39, "magnetic_order": "none"}, "notes_on_the_results": {"notes": ["The remaining notes are on the crystal's structure and ground state.", "Another structure of this formula, one from Alexandria in space group Fmmm, lies 25 meV per atom below the crystal."]}, "run_times": {"this_property": ["Our DFT code, r²SCAN single point with Bader charges (12 atoms, 486 k-points): 15 s on 4 vCPUs (AMD EPYC)."]}}